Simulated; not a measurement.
{"formula": "SrLaY2Fe", "space_group": "P4/mmm", "property": "magnetic ground state among collinear orders", "method": {"name": "r²SCAN", "program": "dft", "known_error": "On metals of V to Ni other than oxides and halides in our tests, it told rightly whether a magnet has a net moment or is an antiferromagnet in 82 of 96, made strong magnets' net moments 14% too large on average, and gave moments to 13 of 22 that have no magnetic order. Its competing phases and elements may have used any of our builds. Put on one zero, their energies agreed within 0.13 meV per atom in nine of ten, but about one magnetic run in fifty ended in another state."}, "notes": ["The moments are spins alone, and a site's is that within a sphere whose radius is about 0.4 of its atom's shortest bond.", "r²SCAN puts the magnetic metals Cr, Fe and Co too low in energy beside many of their compounds, so one that has been made can seem unstable, most of all where that element is among its competing phases.", "Plain r²SCAN's moments in the antiferromagnetic metals that we tested were about right where the measured ones are large, but 1 to 2 μB too high where those are about 2 μB or less. Plain r²SCAN also gives moments, small or large, to many metals that have no magnetic order."], "caution": "Some of these results are doubtful; see the notes after them.", "structure": {"cell": {"a": 5.577, "c": 5.488}, "sites": [["Sr", "1a", 0, 0, 0], ["La", "1c", 0.5, 0.5, 0], ["Y", "2e", 0, 0.5, 0.5], ["Fe", "1d", 0.5, 0.5, 0.5]], "relaxed_in": "r²SCAN", "starting_structure": "a calculated one from the Alexandria database"}, "values": {"magnetic_order": "antiferromagnetic", "kind_of_order_is_decided_in_this_method": true, "net_moment_μB_per_formula_unit": 0.0, "site_moments_μB": {"Y": [0.24, -0.24], "Fe": [1.71, -1.71]}, "list_of_orders": [{"order": "the ground state's order (spins opposed in all of the Fe–Fe pairs at 5.43 Å and none at 5.58 Å)", "energy_meV_per_magnetic_atom": -51}, {"order": "spins opposed in all of the Fe–Fe pairs at 5.43 Å and half at 5.58 Å", "energy_meV_per_magnetic_atom": -29}, {"order": "spins opposed in all of the Fe–Fe pairs at 5.43 Å and all at 5.58 Å", "energy_meV_per_magnetic_atom": -15.7}, {"order": "parallel spins on Fe", "energy_meV_per_magnetic_atom": 0}]}, "ground_state": {"method": "r²SCAN", "program": "dft", "energy_above_hull_meV_per_atom": 193}, "notes_on_the_results": {"notes": ["By their coarse meshes of k-points, the list's energies can be several meV off.", "Spins are opposed in all of the Fe–Fe pairs at 5.49 Å and in none at 5.58 Å. The spins form alternating (001) layers, 5.5 Å apart.", "This is the lowest state found from 11 collinear starts. The list's distances and energies, per Fe, are from rougher runs with fewer k-points, on the structure relaxed from parallel spins. With the two compared states relaxed and with the full k-points, this state lies 55 meV per Fe below the state whose large Fe spins are parallel. The list leaves out further states, from +42 up."]}}